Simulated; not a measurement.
{"formula": "CsBeF3", "space_group": "Pnma", "property": "band gap", "method": {"name": "HSE06, without phonons or spin–orbit coupling, but for the values that name the coupling", "program": "dft"}, "notes": ["HSE06's band edges were sought on its k-mesh, at points where the ground state's bands lie at or near their edges, and where its own levels pointed to a narrower gap. So a place that symmetry doesn't fix is usually taken from those bands, and is only rough.", "Coordinates of k are in the reciprocal axes of the conventional cell."], "structure": {"cell": {"a": 4.823, "b": 6.047, "c": 12.523}, "sites": [["Cs", "4c", 0.2337, 0.25, 0.105], ["Be", "4c", 0.319, 0.25, 0.8203], ["F", "4c", 0.1409, 0.25, 0.7135], ["F", "8d", 0.2368, 0.5392, 0.382]], "relaxed_in": "r²SCAN", "starting_structure": "a calculated one from the Materials Cloud three-dimensional crystals database, as copied in the data set Massive Atomic Diversity"}, "values": {"band_gap_eV": 8.92, "gap_type": "indirect", "valence_top_at": "near k = (0.02, 0.46, 0.06)", "conduction_bottom_at": "Γ", "least_direct_gap_eV": 8.99, "least_direct_gap_at": "Γ", "band_gap_with_spin_orbit_eV": 8.91}, "ground_state": {"method": "r²SCAN", "program": "dft", "energy_above_hull_meV_per_atom": 0, "band_gap_eV": 7.66, "magnetic_order": "none"}, "notes_on_the_results": {"notes": ["The gap with spin–orbit coupling is HSE06's, less the 0.01 eV that the coupling takes from the gap in r²SCAN on this structure.", "The remaining notes are on the crystal's structure and ground state.", "The crystal's relaxation began in space group P2_12_12_1 with 20 atoms in the primitive cell, and ended within 0.03 Å of the higher symmetry of space group Pnma."], "on_the_method": {"known_error": "In our tests on 19 halides to which it gave over 6 eV, HSE06 was 2 eV narrower than the measured gap on average."}}, "run_times": {"this_property": ["HSE06 single point with band energies (20 atoms, 18 k-points, bands at 7 k-points): 27 s on 16 vCPUs (AMD EPYC).", "r²SCAN+SOC single point with band energies (20 atoms, 24 k-points, with a search for the band edges over many further k-points): 27 s on 16 vCPUs (AMD EPYC).", "Together these used 14 vCPU-minutes.", "Of these, the runs added for a study of the band edges with spin–orbit coupling (methods run: r²SCAN+SOC) used 7.2 vCPU-minutes.", "A calculation may also rest on runs that weren't added for it."]}}